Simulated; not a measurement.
{"formula": "TiO2", "space_group": "I4_1/amd", "property": "a dopant's or impurity's charge states, levels and formation energy", "of": {"defect": "Li on Ti's site"}, "series": ["Guests on Ti's site in TiO2 (I4_1/amd)", "Li on Ti's site in different crystals"], "results": {"r²SCAN": {"method": {"name": "r²SCAN supercell at one k-point, searched from several starting structures in PBEsol, corrected for its size, and set against HSE06's band edges, with the energies of the states that are stable or nearly so from a larger supercell of 144 atoms", "program": "VASP 6.6.1 for the supercells and the alignment of the band edges, and our DFT code for the host's permittivities, gap in HSE06 and competing phases, with our own scripts for the search, the relaxations and the size correction", "known_error": "As it's run here, against 16 measured levels of s and p elements on a site (12 in Si or Ge), this method was 0.09 eV off on average, or 7% of the gap (34% at worst), where guessing mid-gap is 31% off. That passed our mark. It gave no value for 2 more. The tests of the method as it's run here weren't blind: the calculation, and our rules for which values count, were refined after results on those cases had been seen, though nothing was fitted to them. Formation energies were checked only for 8 interstitial 3d metals in Si, and were 0.43 eV (16%) from measured ones on average, and mostly too low.", "formation_energies": "They are VASP's, all raised by 0.02 eV, which is our DFT code's difference from it on single points at a charge of −3, each with its own elements. That is because VASP's PAW files here are lighter. At a charge of +2 the shifted energy still lies about 0.20 eV above our DFT code's."}, "values": {"host_band_gap_in_HSE06_eV": 3.63, "stable_charges": null, "transition_levels": [{"charges": "+2/+1", "above_valence_band_eV": 0.75, "below_conduction_band_eV": 2.88}, {"charges": "+1/0", "above_valence_band_eV": 1.16, "below_conduction_band_eV": 2.48}, {"charges": "0/-1", "above_valence_band_eV": null, "below_conduction_band_eV": null}, {"charges": "-1/-3", "above_valence_band_eV": null, "below_conduction_band_eV": null}], "formation_energy_with_fermi_level_at_valence_band_top_eV": {"+2": 2.57, "+1": 3.32, "0": 4.48, "-1": null, "-3": 8.42}, "formation_energy_with_fermi_level_in_mid_gap_eV": 2.97, "growth_for_these_energies": {"favours_the_defect": "most", "chemical_potentials_from_elements_at_0_K_eV": {"Li": -3.08, "Ti": -7.8}, "in_equilibrium_with": ["O₂ gas at 1000 K and 1 bar", "solid Li₂TiO₃ from the Materials Project"]}, "unpaired_electrons": {"+2": 3, "+1": 2, "0": 1, "-1": 0, "-3": 0}}, "bader_charges": {"method": "Bader's partition of r²SCAN's density in our DFT code, on VASP's structures and spins, in units of e. They are usually much smaller than formal charges.", "by_the_cell's_charge": {"+2": {"guest": 0.9, "atom_that_it_replaces": 2.37, "nearest_neighbours": [{"element": "O", "count": 5, "mean_charge": -0.87, "in_the_perfect_crystal": -1.19}]}, "+1": {"guest": 0.9, "atom_that_it_replaces": 2.37, "nearest_neighbours": [{"element": "O", "count": 6, "mean_charge": -0.81, "in_the_perfect_crystal": -1.19}]}, "0": {"guest": 0.89, "atom_that_it_replaces": 2.37, "nearest_neighbours": [{"element": "O", "count": 5, "mean_charge": -0.98, "in_the_perfect_crystal": -1.19}]}, "−3": {"guest": 0.91, "atom_that_it_replaces": 2.37, "nearest_neighbours": [{"element": "O", "count": 6, "mean_charge": -1.15, "in_the_perfect_crystal": -1.19}]}}}, "second_code": {"method": "Our DFT code repeated the stable states in r²SCAN as single points on VASP's structures and spins, with its own PAW files and its own energies of the elements. It then searched each for a lower electronic state, with the spin free and the atoms held. The structures, the band edges, any change in a larger supercell and any hydrogen-like estimate are taken from the first calculation, so those aren't checked.", "levels_above_valence_band": {"(+2/+1)": {"VASP_eV": 0.75, "dft_eV": 0.77, "difference_as_percent_of_the_gap": 0.6}, "(+1/0)": {"VASP_eV": 1.16, "dft_eV": 1.18, "difference_as_percent_of_the_gap": 0.6}}, "formation_energy_from_the_elements_in_mid_gap": {"VASP_eV": 7.68, "dft_eV": 7.7, "difference_as_percent": 0.3}, "search_by_charge": {"+2": "It found no state more than 0.05 eV lower.", "+1": "It found no state more than 0.05 eV lower.", "0": "It found no state more than 0.05 eV lower.", "−3": "It found no state more than 0.05 eV lower."}}}, "HSE06": {"method": {"name": "HSE06 supercell at one k-point, with the atoms relaxed from where r²SCAN left them after a search in PBEsol, and also from where the other hybrid did, and corrected for its size, with r²SCAN's changes of energy in a larger supercell of 144 atoms", "program": "Our DFT code, after the semilocal runs in VASP 6.6.1, with our own scripts for the search, the relaxations and the size correction", "known_error": "As it's run here, against 18 measured levels of s and p elements on a site (13 in Si or Ge), this method was 0.08 eV off on average, or 9% of the gap (36% at worst), and mostly too high, where guessing mid-gap is 32% off. That passed our mark. The tests of the method as it's run here weren't blind: the calculation, and our rules for which values count, were refined after results on those cases had been seen, though nothing was fitted to them."}, "values": {"host_band_gap_eV": 3.67, "stable_charges": null, "transition_levels": [{"charges": "+2/+1", "above_valence_band_eV": 0.78, "below_conduction_band_eV": 2.89}, {"charges": "+1/0", "above_valence_band_eV": 1.22, "below_conduction_band_eV": 2.45}, {"charges": "0/-3", "above_valence_band_eV": null, "below_conduction_band_eV": null}]}}, "DD-RSH-CAM": {"method": {"name": "DD-RSH-CAM supercell at one k-point, with the atoms relaxed from where r²SCAN left them after a search in PBEsol, and also from where the other hybrid did, and corrected for its size, with r²SCAN's changes of energy in a larger supercell of 144 atoms", "program": "Our DFT code, after the semilocal runs in VASP 6.6.1, with our own scripts for the search, the relaxations and the size correction", "known_error": "As it's run here, against 16 measured levels of s and p elements on a site (13 in Si or Ge), this method was 0.10 eV off on average, or 10% of the gap (42% at worst), and mostly too high, where guessing mid-gap is 31% off. That passed our mark. It gave no value for 2 more. The tests of the method as it's run here weren't blind: the calculation, and our rules for which values count, were refined after results on those cases had been seen, though nothing was fitted to them."}, "values": {"host_band_gap_eV": 4.66, "stable_charges": null, "transition_levels": [{"charges": "+2/+1", "above_valence_band_eV": 1.46, "below_conduction_band_eV": 3.2}, {"charges": "+1/0", "above_valence_band_eV": 1.91, "below_conduction_band_eV": 2.75}, {"charges": "0/-3", "above_valence_band_eV": null, "below_conduction_band_eV": null}]}}}, "agreement": "This defect has no settled list of stable charges in r²SCAN, HSE06 or DD-RSH-CAM, so the functionals aren't compared on those, or on whether it has donor or acceptor levels. Of the levels that can be compared, (+2/+1) differs most: r²SCAN, HSE06 and DD-RSH-CAM put it 21%, 21% and 31% of the way up their gaps, and differ by 10% of the gap. Levels that aren't settled in r²SCAN, HSE06 and DD-RSH-CAM are left out of this comparison, and may differ more. These results aren't independent: the hybrids start from r²SCAN's structures and spins, or from each other's, and try no other charge, and r²SCAN takes HSE06's band edges.", "formation_energy_from_the_elements_in_mid_gap": {"about": "The guest comes from its element at 0 K, and any atom that it replaces returns to its own, so no compound limits their chemical potentials. The Fermi level is in the middle of HSE06's gap, and each method has its own lowest charge there. The elements have r²SCAN's structures and magnetic orders in each method, but for weak moments and moves worth under 0.05 eV, and any change that r²SCAN found in a larger supercell is added in each. Unless it's noted otherwise, the r²SCAN and rev-vdW-DF2 values are VASP's, shifted by our DFT code's difference from it on single points in r²SCAN. The HSE06 value comes from the same code and supercells as its levels, with no dispersion forces. The rev-vdW-DF2 value comes from single points in VASP on r²SCAN's structures and spins, at each charge within 0.5 eV of the lowest in r²SCAN. HSE06's and rev-vdW-DF2's formation energies haven't been checked against measurements.", "r²SCAN": {"program": "VASP, shifted towards our DFT code", "charge": -3, "energy_eV": 7.7}, "HSE06": {"no_value": "It isn't settled in this method."}, "rev-vdW-DF2": {"program": "VASP, shifted towards our DFT code", "charge": -3, "energy_eV": 6.98}, "agreement": {"on_the_sign": "they agree", "spread_eV": 0.72, "spread_as_percent_of_the_mean_size": 10}}, "explaining_quantities": {"about": "These are for the first supercell, and the charges that came out stable, except those whose energy is only an estimate. Each functional relaxes from the last one's structure, and stops once it's predicted to gain under 8 meV more (16 in r²SCAN, after its first step), so distances may be a few hundredths of an Å off its own minimum, or still the last one's. One k-point can split bonds that should be equal, by as much as 6% for a soft centre in a narrow gap, and so a splitting of that size doesn't show a real distortion. A guest's move off its site may be false too. Orbitals are Kohn–Sham ones at the supercell's one k-point, which misses the band edges, and count from that functional's own valence-band top with no correction for the cell's charge, so they aren't transition levels. The nearest atoms needn't all be bonded.", "host_band_edges_on_r²SCAN's_structure_with_the_mean_potentials_aligned": {"r²SCAN": {"valence_band_top_eV": 0.0, "conduction_band_bottom_eV": 2.51}, "HSE06": {"valence_band_top_eV": -0.63, "conduction_band_bottom_eV": 3.0}}, "host_static_permittivity_in_r²SCAN_principal_values": [27.2, 58.1, 58.1], "r²SCAN": {"moments_and_shares": "within VASP's atomic spheres", "nearest_atoms_of_the_replaced_atom_Å": {"O": [1.93, 1.93, 1.93, 1.93, 1.99, 1.99]}, "by_charge": {"+2": {"is_settled": false, "nearest_atoms_Å": {"O": [1.79, 1.8, 2.05, 2.13, 2.15, 2.22]}, "guest_off_its_site_Å": 0.42, "largest_move_of_a_host_atom_Å": 0.89, "the_cell's_moment_μB": 3, "moment_on_the_guest_μB": -0.01, "highest_filled_orbital": {"eV": -0.03, "percent_on_the_guest": 0}, "lowest_empty_orbital": {"eV": 0.75, "percent_on_the_guest": 0}}, "+1": {"is_settled": false, "nearest_atoms_Å": {"O": [1.8, 1.8, 2.06, 2.07, 2.13, 2.18]}, "guest_off_its_site_Å": 0.38, "largest_move_of_a_host_atom_Å": 0.9, "the_cell's_moment_μB": 2, "moment_on_the_guest_μB": 0.0, "highest_filled_orbital": {"eV": 0.01, "percent_on_the_guest": 0}, "lowest_empty_orbital": {"eV": 0.72, "percent_on_the_guest": 0}}, "0": {"is_settled": false, "nearest_atoms_Å": {"O": [1.83, 1.91, 1.92, 1.95, 1.96, 2.65]}, "guest_off_its_site_Å": 0.51, "largest_move_of_a_host_atom_Å": 1.27, "the_cell's_moment_μB": 1, "moment_on_the_guest_μB": 0.0, "highest_filled_orbital": {"eV": -0.04, "percent_on_the_guest": 0}, "lowest_empty_orbital": {"eV": 1.54, "percent_on_the_guest": 0}}, "-3": {"is_settled": false, "no_atom_moved_in_this_functional": true, "nearest_atoms_Å": {"O": [1.99, 1.99, 1.99, 2.0, 2.18, 2.2]}, "guest_off_its_site_Å": 0.01, "largest_move_of_a_host_atom_Å": 0.21, "the_cell's_moment_μB": 0, "highest_filled_orbital": {"eV": -0.03, "percent_on_the_guest": 0}, "lowest_empty_orbital": {"eV": 3.0, "percent_on_the_guest": 0}}}}, "HSE06": {"moments_and_shares": "Hirshfeld's and Voronoi's, in our DFT code", "nearest_atoms_of_the_replaced_atom_Å": {"O": [1.93, 1.93, 1.94, 1.94, 1.98, 1.98]}, "by_charge": {"+2": {"is_settled": false, "nearest_atoms_Å": {"O": [1.78, 1.78, 2.06, 2.19, 2.19, 2.28]}, "guest_off_its_site_Å": 0.51, "largest_move_of_a_host_atom_Å": 0.9, "the_cell's_moment_μB": 3, "moment_on_the_guest_μB": 0.02, "highest_filled_orbital": {"eV": -0.03, "percent_on_the_guest": 0}, "lowest_empty_orbital": {"eV": 2.47, "percent_on_the_guest": 0}}, "+1": {"is_settled": false, "nearest_atoms_Å": {"O": [1.77, 1.79, 2.03, 2.08, 2.15, 2.29]}, "guest_off_its_site_Å": 0.49, "largest_move_of_a_host_atom_Å": 1.46, "the_cell's_moment_μB": 2, "moment_on_the_guest_μB": 0.01, "highest_filled_orbital": {"eV": -0.08, "percent_on_the_guest": 0}, "lowest_empty_orbital": {"eV": 2.71, "percent_on_the_guest": 1}}, "0": {"is_settled": false, "nearest_atoms_Å": {"O": [1.85, 1.92, 1.93, 1.98, 2.0, 2.65]}, "guest_off_its_site_Å": 0.52, "largest_move_of_a_host_atom_Å": 1.29, "the_cell's_moment_μB": 1, "moment_on_the_guest_μB": 0.0, "highest_filled_orbital": {"eV": -0.07, "percent_on_the_guest": 0}, "lowest_empty_orbital": {"eV": 3.17, "percent_on_the_guest": 0}}, "-3": {"is_settled": false, "nearest_atoms_Å": {"O": [2.02, 2.02, 2.02, 2.02, 2.18, 2.2]}, "guest_off_its_site_Å": 0.01, "largest_move_of_a_host_atom_Å": 0.22, "the_cell's_moment_μB": 0, "highest_filled_orbital": {"eV": -0.06, "percent_on_the_guest": 0}, "lowest_empty_orbital": {"eV": 4.19, "percent_on_the_guest": 0}}}}, "DD-RSH-CAM": {"moments_and_shares": "Hirshfeld's and Voronoi's, in our DFT code", "nearest_atoms_of_the_replaced_atom_Å": {"O": [1.94, 1.94, 1.94, 1.94, 1.96, 1.96]}, "by_charge": {"+2": {"is_settled": false, "nearest_atoms_Å": {"O": [1.75, 1.76, 2.06, 2.24, 2.27, 2.37]}, "guest_off_its_site_Å": 0.64, "largest_move_of_a_host_atom_Å": 0.91, "the_cell's_moment_μB": 3, "moment_on_the_guest_μB": 0.01, "highest_filled_orbital": {"eV": -0.04, "percent_on_the_guest": 0}, "lowest_empty_orbital": {"eV": 3.8, "percent_on_the_guest": 0}}, "+1": {"is_settled": false, "nearest_atoms_Å": {"O": [1.76, 1.78, 2.08, 2.11, 2.21, 2.3]}, "guest_off_its_site_Å": 0.55, "largest_move_of_a_host_atom_Å": 1.49, "the_cell's_moment_μB": 2, "moment_on_the_guest_μB": 0.01, "highest_filled_orbital": {"eV": -0.07, "percent_on_the_guest": 0}, "lowest_empty_orbital": {"eV": 4.09, "percent_on_the_guest": 1}}, "0": {"is_settled": false, "nearest_atoms_Å": {"O": [1.86, 1.92, 1.93, 2.0, 2.02, 2.65]}, "guest_off_its_site_Å": 0.53, "largest_move_of_a_host_atom_Å": 1.31, "the_cell's_moment_μB": 1, "moment_on_the_guest_μB": 0.0, "highest_filled_orbital": {"eV": -0.05, "percent_on_the_guest": 0}, "lowest_empty_orbital": {"eV": 4.38, "percent_on_the_guest": 0}}, "-3": {"is_settled": false, "nearest_atoms_Å": {"O": [2.04, 2.04, 2.04, 2.04, 2.18, 2.2]}, "guest_off_its_site_Å": 0.01, "largest_move_of_a_host_atom_Å": 0.23, "the_cell's_moment_μB": 0, "highest_filled_orbital": {"eV": -0.04, "percent_on_the_guest": 0}, "lowest_empty_orbital": {"eV": 5.18, "percent_on_the_guest": 0}}}}}, "structure": {"host": {"relaxed_in": "r²SCAN", "relaxed_by": "our DFT code", "origin_choice": 2, "cell": {"a": 3.778, "c": 9.58}, "sites": [["Ti", "4a", 0, 0.75, 0.125], ["O", "8e", 0, 0.25, 0.0823]], "starting_structure": "a measured one from the Crystallography Open Database"}, "defect_in_r²SCAN": {"supercell_vectors_Å": [[0.0, 0.0, 9.58], [-7.555, 7.555, 0.0], [-9.444, -1.889, 4.79]], "the_16_nearest_atoms_from_the_guest_by_charge_Å": {"+2, not settled": [["O", -1.7, -0.37, 0.43], ["O", 0.39, 1.69, -0.46], ["O", 0.37, -0.23, 2.01], ["O", 0.16, -0.41, -2.08], ["O", 1.89, -1.01, 0.12], ["O", 1.1, -1.91, -0.23], ["Ti", -1.53, -0.25, 2.29], ["Ti", 0.26, 1.66, -2.32], ["Ti", 2.08, -0.28, 2.58], ["Ti", 0.26, -2.25, -2.62], ["Ti", 0.3, 3.49, -0.01], ["Ti", -3.51, -0.29, 0.05], ["O", -1.61, 1.51, -2.76], ["O", -1.59, 1.61, 2.8], ["O", 2.12, 1.45, -2.75], ["O", -1.56, -2.14, 2.77]], "+1, not settled": [["O", -1.71, -0.35, 0.44], ["O", 0.36, 1.71, -0.43], ["O", 0.19, -0.36, -2.03], ["O", 0.36, -0.19, 2.03], ["O", 1.87, -1.01, 0.21], ["O", 1.1, -1.88, -0.23], ["Ti", 0.24, 1.56, -2.29], ["Ti", -1.56, -0.24, 2.3], ["Ti", 0.24, -2.08, -2.58], ["Ti", 2.08, -0.24, 2.59], ["Ti", -3.51, -0.27, 0.03], ["Ti", 0.28, 3.51, -0.03], ["O", -1.64, 1.61, -2.79], ["O", -1.6, 1.64, 2.8], ["O", 2.12, 1.58, -2.76], ["O", -1.58, -2.11, 2.77]], "0, not settled": [["O", 0.04, 1.62, -0.86], ["O", 0.0, -1.22, -1.47], ["O", 0.01, -0.35, 1.89], ["O", -1.92, -0.32, 0.13], ["O", 1.91, -0.41, 0.12], ["O", 0.02, -0.52, -2.6], ["Ti", 1.83, -0.42, 1.99], ["Ti", -1.84, -0.32, 2.01], ["Ti", 0.02, 1.71, -2.71], ["Ti", 0.01, 3.41, -0.35], ["O", 1.94, 1.5, 2.47], ["O", -1.91, 1.54, 2.48], ["Ti", 3.7, -0.39, -0.32], ["Ti", -3.71, -0.37, -0.3], ["O", 0.03, 3.4, 1.63], ["O", -1.91, -2.22, 2.44]], "-3, not settled": [["O", 1.94, 0.0, 0.44], ["O", -0.01, 1.94, -0.46], ["O", -1.94, 0.01, 0.44], ["O", -0.01, -1.94, -0.46], ["O", 0.0, -0.01, 2.18], ["O", 0.01, 0.0, -2.2], ["Ti", 1.82, 0.01, 2.32], ["Ti", -1.83, -0.01, 2.32], ["Ti", 0.0, 1.82, -2.34], ["Ti", -0.01, -1.83, -2.34], ["Ti", 0.01, 3.73, -0.05], ["Ti", 3.73, 0.01, 0.03], ["Ti", -0.01, -3.73, -0.05], ["Ti", -3.73, -0.01, 0.02], ["O", -1.92, -1.88, 2.79], ["O", 1.92, 1.87, 2.79]]}}}, "notes": {"on all the methods": ["Charges from +3 to −3 were calculated, in a supercell of 72 atoms whose images lie 9.6 Å apart. There, at one mean-value k-point, away from Γ, VASP relaxed 75 defect structures with PBEsol, and then, with r²SCAN, the best at each charge that the defect held. A relaxation stops, often at its first step in the second functional, once it is predicted to gain under 4 meV more in the first or 8 meV in the second (16 after its first step), and that gain is counted. One that runs out of steps may have up to 50 meV left. The size correction (after Kumagai and Oba) uses a static permittivity of 27 to 58 by axis. Of the structures in PBEsol, 40 began from random distortions, at charges of +2, +1, 0 and −3, and 33 of these came to no usable end. Where PBEsol left other forms near the best there, the lowest few were relaxed in r²SCAN too. Last, six in PBEsol began from the best structure of a nearby charge. That stage found no clearly lower state that is counted.", "Only the nearest neighbours are listed, so longer bonds may be left out.", "Every value leaves out spin–orbit coupling, which in r²SCAN hardly changes the host's gap.", "The host was relaxed with its symmetry kept. On a coarser k-mesh that both codes took, VASP's gap with the supercell's PAW files differs from our DFT code's in HSE06 by −0.082 eV (−2.3%), and in DD-RSH-CAM by −0.095 eV (−2.1%). The conduction-band bottom is set by our DFT code's gap, so depths below it from VASP's cells would change by as much against VASP's own.", "DD-RSH-CAM's share of exact exchange comes from the electronic permittivity in r²SCAN, and wasn't made self-consistent. Fitted to the screening in the random-phase approximation on r²SCAN's bands, its inverse range is 1.39 Å⁻¹.", "The search can still miss a lower structure. In 91 settled defects of a random sample, twelve further random starting structures at each charge that they held lowered the least energy at some Fermi level by over 0.1 eV in 11, in r²SCAN's first supercell. The median of those falls was 0.4 eV (17% of the gap), and the largest 1.9 eV. Counting unstable charges too, 27 of 424 states fell by over 0.1 eV. This record's values include no such further random structures.", "To scale any error here, 0.1 eV is 2.8% of this crystal's gap in HSE06. The tests and other runs of ours that the methods' notes cite mostly used earlier builds of the programs."], "on r²SCAN": ["Aligned by the mean electrostatic potential, HSE06's valence-band top lies 0.63 eV below r²SCAN's, and its conduction-band bottom 0.49 eV above r²SCAN's, whose gap is 2.51 eV with the supercell's settings. Unless it is said below, a deep level stays put while those edges move, so its depth changes by that edge's shift.", "With r²SCAN, VASP also relaxed the states that are stable or nearly so in a larger supercell, of 144 atoms whose images lie 12.2 Å apart, and corrected them likewise. That changed their energies by −0.03 eV at +2, −0.10 eV at +1, +0.04 eV at 0, −0.02 eV at −1 and +0.13 eV at −3. The results include those changes, while the structures and the relaxation that follows a capture are the first cell's. Any other charge takes the change of the nearest one that was repeated. Counting from the valence-band top, the first cell alone gave (+2/+1) at 0.83 eV; (+1/0) at 1.01 eV; (0/−3) at 1.29 eV. Not all of that is settled. A still larger cell might move (+1/0) and the formation energy by up to as much again, either way.", "At a charge of −3, it has 6 O at 1.99 to 2.20 Å, where Ti had 6 O at 1.93 to 1.99 Å. At a charge of 0, with one unpaired electron and 88% of the atoms' spin on two O, it has 5 O at 1.83 to 1.96 Å, where Ti had 6 O at 1.93 to 1.99 Å (of which 1 O is now 2.65 Å away), and lies 0.5 Å off the site, and one O atom has moved 1.3 Å off its site, and two O have formed a bond of 1.33 Å. At a charge of +1, with two unpaired electrons and 79% of the atoms' spin on two O, it has 6 O at 1.80 to 2.18 Å, where Ti had 6 O at 1.93 to 1.99 Å, and lies 0.4 Å off the site, and 2 O atoms have moved 0.8 to 0.9 Å off their sites, and two O have formed a bond of 1.24 Å. At a charge of +2, with three unpaired electrons and 74% of the atoms' spin on three O, it has 5 O at 1.79 to 2.15 Å, where Ti had 6 O at 1.93 to 1.99 Å (of which 1 O is now 2.22 Å away), and lies 0.4 Å off the site, and 2 O atoms have moved 0.8 to 0.9 Å off their sites, and two O have formed a bond of 1.25 Å.", "The following capture's numbers are only for information, and aren't settled, since the energy of one of its two charges isn't. At a charge of 0 the defect can capture an electron from the conduction-band bottom, which frees 1.90 eV. The atoms then move, by 2.1 amu^½ Å in mass-weighted distance, and give 1.29 eV to phonons, so the emission peaks at 0.61 eV. Of that relaxation, 0.27 eV is the correction for the cell's size, mostly for the ions' polarisation beyond it. The motion and its forces are only those within the cell. By the forces that set off that motion, the phonons' mean energy is 85 meV, and so the Huang–Rhys factor is 15. That makes the band 0.78 eV wide at half its height in the cold, and 0.81 eV at 300 K. The two states' parabolas cross 0.07 eV up, which is the classical barrier to capture without light. Any error in HSE06's gap passes into these energies. This capture is at the level (0/−1), 1.73 eV above the valence-band top and 1.90 eV below the conduction-band bottom. That isn't among the levels above, since the state at a charge of −1 misses being stable by 0.42 eV where it comes nearest. In that state, it has 5 O at 1.86 to 1.96 Å, where Ti had 6 O at 1.93 to 1.99 Å (of which 1 O is now 2.57 Å away), and lies 0.4 Å off the site, and one O atom has moved 1.1 Å off its site, and two O have formed a bond of 1.48 Å.", "The closed shell at a charge of −1 came out unstable beside a stable open one, from whose structure it may not have been started. So a lower form or spin of it may have been missed, and its energy and levels aren't settled.", "These numbers aren't settled, and are only for information. The charges that came out stable are +2, +1, 0 and −3. With the Fermi level at the valence-band top, the formation energy came out at 6.21 eV at a charge of −1. Counted from the valence-band top, the runs put the level (0/−3) at 1.31 eV.", "With the Fermi level at the valence-band top, the formation energy is 7.70 eV at a charge of −2. By these runs that charge is never stable.", "O₂ is taken as no richer than at 1000 K and 1 bar, and all else is at 0 K. With the Fermi level less than 0.82 eV below the conduction-band bottom its energy is below zero, so it would form until it had pushed the Fermi level back.", "In such a compound of Ti, HSE06's gap may be too wide as well as too narrow, and the levels' depths err with it. The edges' error also passes into the formation energies of charged states, and of those with a shallow or localised carrier.", "The chemical potentials rest on energies at 0 K in r²SCAN, by our DFT code, of the elements, the host and any competing phases, each relaxed within its symmetry and searched for lower magnetic states in small cells. Those phases were picked from lists of known and predicted crystals by earlier calculations and learned potentials' estimates, so one may have been missed. Unmeasured cells that seem to be only the host with a little of the guest weren't counted.", "Between the charges +2 and +1 this Li's Bader charge changes by only 0.01 e, so the carriers that make that difference probably lie mostly on the host's atoms.", "Between the charges +1 and 0 this Li's Bader charge changes by only 0.01 e, so the carriers that make that difference probably lie mostly on the host's atoms.", "Between the charges 0 and −3 this Li's Bader charge changes by only 0.02 e, so the carriers that make that difference probably lie mostly on the host's atoms."], "on HSE06": ["Our DFT code then relaxed the perfect cell and seven of the defect's structures in HSE06, on the same lattice. The perfect cell's atoms moved by up to 0.01 Å, which gained 0.06 eV, and the defect's structures were given the same moves beforehand. The valence-band top and the gap of 3.67 eV are HSE06's by our DFT code for the crystal's own cell, whose atoms were relaxed likewise, but on a k-mesh and with its symmetry kept. That widened the gap by 0.04 eV.", "The study in r²SCAN has these doubts. The closed shell at a charge of −1 came out unstable beside a stable open one, from whose structure it may not have been started. So a lower form or spin of it may have been missed, and its energy and levels aren't settled. The hybrid started only from its structures and what those became in the other hybrid, so a level beside a charge of −1 isn't settled here either.", "At each structure's end our DFT code searched for a lower electronic state, with the net spin free. The atoms were held in that search, so it can miss a state that is lower only once they have moved. For the states that count it found none more than 0.03 eV lower.", "At a charge of +1 the defect was also relaxed from the structure and spin that it has in DD-RSH-CAM, which gave the state that counts, whose gain on relaxing is from there.", "With r²SCAN, VASP also relaxed the states that are stable or nearly so in a larger supercell, of 144 atoms whose images lie 12.2 Å apart, and corrected them likewise. That changed their energies by −0.03 eV at +2, −0.10 eV at +1, +0.04 eV at 0, −0.02 eV at −1 and +0.13 eV at −3. HSE06 wasn't run in that cell, and its energies at those charges are given the same changes. A still larger cell might move a level by up to as much again, either way. Any other charge takes the change of the nearest one that was repeated.", "As the Fermi level rises through the gap, the defect's charge seems to go from +2 to +1, then 0, then −3. (+2/+1) lies 0.78 eV above the valence-band top and 2.89 eV below the conduction-band bottom. (+1/0) lies 1.22 eV above the valence-band top and 2.45 eV below the conduction-band bottom. (0/−3) isn't settled, and came out 1.58 eV above the valence-band top and 2.09 eV below the conduction-band bottom. It takes more than one electron at once (negative U), and there the charge −1 lies 0.38 eV higher and −2 lies 0.49 eV higher.", "Counting from the valence-band top, the study from r²SCAN's energies, in HSE06's gap of 3.63 eV on r²SCAN's structure, has (+2/+1) at 0.75 eV; (+1/0) at 1.16 eV; (0/−3) at 1.31 eV. Not all of that study's levels are settled.", "At a charge of −3, it has 6 O at 2.02 to 2.20 Å, where Ti had 6 O at 1.93 to 1.97 Å. At a charge of 0, with one unpaired electron and 94% of the atoms' spin on two O, it has 5 O at 1.85 to 2.00 Å, where Ti had 6 O at 1.93 to 1.97 Å (of which 1 O is now 2.65 Å away), and lies 0.5 Å off the site, and one O atom has moved 1.3 Å off its site, and two O have formed a bond of 1.30 Å. At a charge of +1, with two unpaired electrons and 92% of the atoms' spin on two O, it has 5 O at 1.77 to 2.15 Å, where Ti had 6 O at 1.93 to 1.97 Å (of which 1 O is now 2.29 Å away), and lies 0.5 Å off the site, and one O atom has moved 1.5 Å off its site, and two O have formed a bond of 1.20 Å. At a charge of +2, with three unpaired electrons and 88% of the atoms' spin on three O, it has 3 O at 1.78 to 2.06 Å, where Ti had 6 O at 1.93 to 1.97 Å (of which 3 O are now 2.19 to 2.28 Å away), and lies 0.5 Å off the site, and 2 O atoms have moved 0.9 Å off their sites, and two O have formed a bond of 1.19 Å.", "The defect's own relaxation in HSE06 gained 0.32 eV at +2, 0.07 eV at +1, 0.08 eV at 0, 0.07 eV at −1, 0.08 eV at −2 and 0.04 eV at −3.", "The following capture's numbers are only for information, and aren't settled, since one of its two states isn't counted as stable. At a charge of −1 the defect can capture a hole from the valence-band top, which frees 1.96 eV. The atoms then move, by 2.2 amu^½ Å in mass-weighted distance, and give 1.53 eV to phonons, so the emission peaks at 0.43 eV. Of that relaxation, 0.29 eV is the correction for the cell's size, mostly for the ions' polarisation beyond it. The motion and its forces are only those within the cell. By the forces that set off that motion, the phonons' mean energy is 78 meV, and so the Huang–Rhys factor is 20. That makes the band 0.81 eV wide at half its height in the cold, and 0.86 eV at 300 K. The two states' parabolas cross 0.03 eV up, which is the classical barrier to capture without light. Any error in HSE06's gap passes into these energies. This capture is at the level (0/−1), 1.96 eV above the valence-band top and 1.71 eV below the conduction-band bottom. That isn't among the levels above, since the state at a charge of −1 misses being stable by 0.38 eV where it comes nearest. In that state, it has 5 O at 1.87 to 1.99 Å, where Ti had 6 O at 1.93 to 1.97 Å (of which 1 O is now 2.57 Å away), and lies 0.4 Å off the site, and one O atom has moved 1.1 Å off its site, and two O have formed a bond of 1.44 Å.", "In such a compound of Ti, HSE06's gap may be too wide as well as too narrow, and the levels' depths err with it.", "The search can miss holes that are trapped on separate anions, and the hybrid was given a further start for them only where its notes say so, on one choice of atoms. So a state with several holes may lie lower than any here, by some tenths of an eV or more, which would move or add levels on the valence band's side."], "on DD-RSH-CAM": ["Our DFT code then relaxed the perfect cell and seven of the defect's structures in DD-RSH-CAM, on the same lattice. The perfect cell's atoms moved by up to 0.03 Å, which gained 0.21 eV, and the defect's structures were given the same moves beforehand. The valence-band top and the gap of 4.66 eV are DD-RSH-CAM's by our DFT code for the crystal's own cell, whose atoms were relaxed likewise, but on a k-mesh and with its symmetry kept. That widened the gap by 0.09 eV. DD-RSH-CAM's share of exact exchange falls from 100% at short range to 17% at long range, which is the inverse of the crystal's electronic permittivity, and is half way between at 0.3 Å. Where a band edge is made of d levels whose shell isn't full, DD-RSH-CAM's gap can be far too wide: by 1 to 3 eV in the monoxides from MnO to NiO (Liu et al., 2020, J. Phys.: Condens. Matter 32, 015502). In our tests it is 0.7 eV too wide in TiO₂, whose shell is empty, and in LiCoO₂, whose cobalt has no moment, it is 6.5 eV where HSE06 gives 4.2.", "The study in r²SCAN has these doubts. The closed shell at a charge of −1 came out unstable beside a stable open one, from whose structure it may not have been started. So a lower form or spin of it may have been missed, and its energy and levels aren't settled. The hybrid started only from its structures and what those became in the other hybrid, so a level beside a charge of −1 isn't settled here either.", "At each structure's end our DFT code searched for a lower electronic state, with the net spin free. The atoms were held in that search, so it can miss a state that is lower only once they have moved. For the states that count it found none more than 0.03 eV lower.", "At a charge of +1 the defect was also relaxed from the structure and spin that it has in HSE06, which gave no clearly lower state that it holds tightly.", "With r²SCAN, VASP also relaxed the states that are stable or nearly so in a larger supercell, of 144 atoms whose images lie 12.2 Å apart, and corrected them likewise. That changed their energies by −0.03 eV at +2, −0.10 eV at +1, +0.04 eV at 0, −0.02 eV at −1 and +0.13 eV at −3. DD-RSH-CAM wasn't run in that cell, and its energies at those charges are given the same changes. A still larger cell might move a level by up to as much again, either way. Any other charge takes the change of the nearest one that was repeated.", "As the Fermi level rises through the gap, the defect's charge seems to go from +2 to +1, then 0, then −3. (+2/+1) lies 1.46 eV above the valence-band top and 3.20 eV below the conduction-band bottom. (+1/0) lies 1.91 eV above the valence-band top and 2.75 eV below the conduction-band bottom. (0/−3) isn't settled, and came out 2.21 eV above the valence-band top and 2.45 eV below the conduction-band bottom. It takes more than one electron at once (negative U), and there the charge −1 lies 0.41 eV higher and −2 lies 0.26 eV higher.", "Counting from the valence-band top, the study from r²SCAN's energies, in HSE06's gap of 3.6 eV, has (+2/+1) at 0.75 eV; (+1/0) at 1.16 eV; (0/−3) at 1.31 eV. That puts (+2/+1) 2.88 eV, (+1/0) 2.48 eV and (0/−3) 2.32 eV below HSE06's conduction-band bottom. Not all of that study's levels are settled.", "At a charge of −3, it has 6 O at 2.04 to 2.20 Å, where Ti had 6 O at 1.95 Å. At a charge of 0, with one unpaired electron and 96% of the atoms' spin on two O, it has 5 O at 1.86 to 2.02 Å, where Ti had 6 O at 1.95 Å (of which 1 O is now 2.65 Å away), and lies 0.5 Å off the site, and one O atom has moved 1.3 Å off its site, and two O have formed a bond of 1.28 Å. At a charge of +1, with two unpaired electrons and 94% of the atoms' spin on two O, it has 4 O at 1.76 to 2.11 Å, where Ti had 6 O at 1.95 Å (of which 2 O are now 2.21 to 2.30 Å away), and lies 0.6 Å off the site, and one O atom has moved 1.5 Å off its site, and two O have formed a bond of 1.18 Å. At a charge of +2, with three unpaired electrons and 92% of the atoms' spin on three O, it has 3 O at 1.75 to 2.06 Å, where Ti had 6 O at 1.95 Å (of which 3 O are now 2.24 to 2.37 Å away), and lies 0.6 Å off the site, and 2 O atoms have moved 0.9 Å off their sites, and two O have formed a bond of 1.18 Å.", "The defect's own relaxation in DD-RSH-CAM gained 0.67 eV at +2, 0.80 eV at +1, 0.16 eV at 0, 0.14 eV at −1, 0.18 eV at −2 and 0.10 eV at −3.", "The following capture's numbers are only for information, and aren't settled, since one of its two states isn't counted as stable. At a charge of −1 the defect can capture a hole from the valence-band top, which frees 2.62 eV. The atoms then move, by 2.1 amu^½ Å in mass-weighted distance, and give 1.66 eV to phonons, so the emission peaks at 0.96 eV. Of that relaxation, 0.31 eV is the correction for the cell's size, mostly for the ions' polarisation beyond it. The motion and its forces are only those within the cell. By the forces that set off that motion, the phonons' mean energy is 86 meV, and so the Huang–Rhys factor is 19. That makes the band 0.89 eV wide at half its height in the cold, and 0.92 eV at 300 K. The two states' parabolas cross 0.14 eV up, which is the classical barrier to capture without light. Any error in DD-RSH-CAM's gap passes into these energies. This capture is at the level (0/−1), 2.62 eV above the valence-band top and 2.04 eV below the conduction-band bottom. That isn't among the levels above, since the state at a charge of −1 misses being stable by 0.41 eV where it comes nearest. In that state, it has 5 O at 1.86 to 2.01 Å, where Ti had 6 O at 1.95 Å (of which 1 O is now 2.59 Å away), and lies 0.4 Å off the site, and one O atom has moved 1.2 Å off its site, and two O have formed a bond of 1.43 Å.", "The search can miss holes that are trapped on separate anions, and the hybrid was given a further start for them only where its notes say so, on one choice of atoms. So a state with several holes may lie lower than any here, by some tenths of an eV or more, which would move or add levels on the valence band's side."]}, "run_times": ["HSE06 single point, with a search for lower states, in our DFT code (72 atoms): 20 s on one H200.", "HSE06 relaxation, with a search for lower states, in our DFT code (72 atoms): 10 s on one H200.", "HSE06 band edges of the host in our DFT code (6 atoms): 8 s on 16 vCPUs (AMD EPYC).", "HSE06 relaxation of the host's own cell in our DFT code (6 atoms): 70 s on 8 vCPUs (Intel Xeon).", "HSE06 band edges of the host in our DFT code (6 atoms): 18 s on 8 vCPUs (AMD EPYC).", "HSE06 relaxation, with a search for lower states, in our DFT code, 7 runs (72 atoms): 438 to 1,572 s each on 8 vCPUs (AMD EPYC, Intel Xeon).", "DD-RSH-CAM single point, with a search for lower states, in our DFT code (72 atoms): 23 s on one H200.", "DD-RSH-CAM relaxation, with a search for lower states, in our DFT code (72 atoms): 13 s on one H200.", "DD-RSH-CAM band edges of the host in our DFT code (6 atoms): 13 s on 16 vCPUs (AMD EPYC).", "DD-RSH-CAM relaxation of the host's own cell in our DFT code (6 atoms): 35 s on 8 vCPUs (AMD EPYC).", "DD-RSH-CAM band edges of the host in our DFT code (6 atoms): 32 s on 8 vCPUs (AMD EPYC).", "DD-RSH-CAM relaxation, with a search for lower states, in our DFT code, 8 runs (72 atoms): 531 to 13,118 s each on 8 vCPUs (AMD EPYC, Intel Xeon).", "HSE06 single point, with a search for lower states, in our DFT code (72 atoms): 314 s on 8 vCPUs (AMD EPYC).", "DD-RSH-CAM single point, with a search for lower states, in our DFT code (72 atoms): 984 s on 8 vCPUs (Intel Xeon).", "HSE06 single point of a reference in our DFT code, 2 runs (1 to 2 atoms): 10 to 37 s each on 8 vCPUs (AMD EPYC).", "r²SCAN single point, with a search for lower states, in our DFT code, 5 runs (72 atoms): 45 to 194 s each on 8 vCPUs (AMD EPYC, Intel Xeon).", "r²SCAN single point of a reference in our DFT code, 2 runs (1 to 2 atoms): 3 to 6 s each on 8 vCPUs (AMD EPYC)."]}